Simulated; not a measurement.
{"formula": "CrCoRu2", "space_group": "P4/mmm", "property": "plasma frequency and Fermi velocity", "method": {"name": "r²SCAN", "program": "The DFT code and BoltzTraP2 26.3.1", "known_error": "In our tests on 28 metals, its plasma frequencies missed the measured ones by 13% in the median and were mostly too high, most of all in the magnets Fe and FeSn, at 1.7 and 2.6 times the measured."}, "notes": ["BoltzTraP2 interpolated the bands from 343 irreducible k-points. The sums over the Fermi surface are at 300 K, without spin–orbit coupling. The plasma frequency is Drude's, unscreened. All electrons are taken to have one mean free path λ, which isn't calculated. Correlations that make electrons heavier are left out.", "These are the figures of the magnetic order that is given, and can change much with that order.", "The remaining notes are on the crystal's structure and ground state.", "r²SCAN puts the magnetic metals Cr, Fe and Co too low in energy beside many of their compounds, so one that has been made can seem unstable, most of all where that element is among its competing phases.", "r²SCAN can give a metal moments that are too large, or that the real one lacks, and can choose the wrong order."], "caution": "The crystal's structure or ground state is in some doubt; see the notes after the results.", "structure": {"cell": {"a": 3.775, "c": 3.59}, "sites": [["Cr", "1a", 0, 0, 0], ["Co", "1c", 0.5, 0.5, 0], ["Ru", "2e", 0, 0.5, 0.5]], "relaxed_in": "r²SCAN", "starting_structure": "a calculated one from the Alexandria database"}, "values": {"plasma_frequency_eV": 6.11, "rms_fermi_velocity_1e5_m_per_s": 4.53, "resistivity_times_mean_free_path_1e-16_ohm_m2": 6.51, "lowest_plasma_frequency_eV": 5.43, "highest_plasma_frequency_eV": 6.43, "resistivity_times_mean_free_path_along_best_axis_1e-16_ohm_m2": 5.96, "resistivity_times_mean_free_path_along_worst_axis_1e-16_ohm_m2": 7.99, "spin_polarisation_of_current_percent": -11}, "ground_state": {"method": "r²SCAN", "program": "dft", "energy_above_hull_meV_per_atom": 128, "magnetic_order": "ferrimagnetic"}, "notes_on_the_results": {"notes": ["The plasma frequency is 6.43 eV in the ab plane and 5.43 along c, with a root mean square of 6.11.", "The resistivity times λ is 5.96 × 10⁻¹⁶ Ω m² in the ab plane and 7.99 along c, with a harmonic mean of 6.51.", "The mean plasma frequency is 4.07 eV for the majority spin and 4.56 eV for the minority spin, which add in squares. In these sums the two spins have 0.40 and 0.49 states per eV and atom, with root-mean-square velocities of 4.48 and 4.56 × 10⁵ m/s. With one relaxation time, the current's spin polarisation is 11%, in favour of the minority spin.", "The remaining notes are on the crystal's structure and ground state.", "The ground state leaves out spin–orbit coupling, which is strong on Ru, and can change or remove the moments, and with them the order and any gap."]}, "run_times": {"this_property": ["r²SCAN single point with band energies (4 atoms, 4,056 k-points, bands at 140 k-points, spin-polarised): 51 s on 4 vCPUs (Intel Xeon).", "r²SCAN single point with band energies, 2 runs (4 atoms, 4,056 k-points, spin-polarised): 10 s (bands at 320 k-points) and 14 s (bands at 343 k-points) on 16 vCPUs (AMD EPYC).", "BoltzTraP2, band interpolation and Boltzmann transport, 2 runs (4 atoms, 15 bands): 27 s (140 irreducible k-points) and 28 s (343 irreducible k-points) on 4 vCPUs (AMD EPYC).", "Together these used 13 vCPU-minutes."]}}